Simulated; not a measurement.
{"formula": "SrF2", "space_group": "Fm-3m", "property": "sound speeds, the Debye temperature, and rough estimates of the thermal conductivity", "method": {"name": "Christoffel's equation for sound, starting from the crystal as relaxed in PBEsol", "program": "dft", "run_in": "PBEsol", "by_quantity": ["Debye temperature, longitudinal speed of sound, transverse speed of sound: PBEsol, from the elastic constants"], "in_general": "The elastic constants, from strained cells in the ground state's own method, give the speeds and the Debye temperature. Cahill's model gives the conductivity of a glass, and Slack's formula a rough one for the crystal, with no scattering calculated and the anharmonicity guessed from Poisson's ratio. In our test on 51 measured crystals, with r²SCAN's elastic constants, Slack's was typically off by a factor of 2.6, either way. The ground state's own program gives the stresses. Our own scripts fit the elastic constants to them, and apply the published formulas."}, "values": {"longitudinal_sound_speed_of_a_polycrystal_in_km/s": 5.22, "shear_sound_speed_of_a_polycrystal_in_km/s": 2.81, "Debye_mean_of_the_sound_speeds_in_km/s": 3.14, "highest_sound_speed_in_any_direction_in_km/s": 5.36, "lowest_sound_speed_in_any_direction_in_km/s": 2.69, "acoustic_impedance_of_a_polycrystal_in_MRayl": 22.8, "Debye_temperature_from_the_elastic_constants_in_K": 372, "least_lattice_thermal_conductivity_at_300_K_by_Cahill's_model_in_W/(m_K)": 0.86, "lattice_thermal_conductivity_at_300_K_by_Slack's_formula_in_W/(m_K)": 8.9}, "structure": {"cell": {"a": 5.758}, "sites": [["Sr", "4a", 0, 0, 0], ["F", "8c", 0.25, 0.25, 0.25]], "relaxed_in": "PBEsol", "starting_structure": "a measured one from the Crystallography Open Database"}, "notes_on_the_results": {"notes": ["Sound, from the elastic constants by the DFT code's PBEsol: in a polycrystal 5.22 km/s lengthwise and 2.81 in shear, from a bulk modulus of 72.9 GPa, a shear modulus of 34.6 GPa and a density of 4.37 g/cm³. Its acoustic impedance is 22.8 MRayl.", "The three waves' speeds in km/s are 5.36, 2.69 and 2.69 along a. Over all directions they range from 2.69 to 5.36.", "Debye temperature: 372 K, from a mean speed of 3.14 km/s, which is over the single crystal's directions and weights the slowest waves most.", "Cahill's model gives 0.86 W/(m K) at 300 K for the conductivity that its lattice would have as a glass, which is roughly the least that it could have.", "Slack's formula gives 8.9 W/(m K) at 300 K, for 3 atoms in the primitive cell and a Grüneisen parameter of 1.74, which is only guessed from Poisson's ratio, 0.30. No scattering of phonons was calculated."]}, "run_times": {"this_calculation": ["PBEsol relaxation in a fixed cell for the elastic constants, 2 runs (3 atoms, 7×7×7 k-mesh, 3 steps): 2 s each on 4 vCPUs (Intel Xeon)."]}}